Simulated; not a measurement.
{"formula": "CdSiAs2", "space_group": "I-42d", "property": "point defect", "of": {"defect": "In on Cd's site"}, "method": {"name": "r²SCAN supercell at one k-point, searched from several starting structures in PBEsol, corrected for its size, and set against HSE06's band edges", "program": "VASP 6.6.1, with our DFT code for the band edges and the permittivity, and pydefect 0.10.1 for the correction", "known_error": "Twenty donors' levels were 0.15 eV from measured ones on average, but the seven deeper than 0.1 eV were 0.4 off and the worst 1.4; formation energies were 0.5 eV off for Schottky and Frenkel pairs, nearly all in halides, and a like calculation of neutral oxygen vacancies was 0.8 eV off."}, "notes": ["Charges from +1 to −1 were calculated, in a supercell of 48 atoms whose images lie 10.8 Å apart. There, at one mean-value k-point, away from Γ, VASP relaxed ten defect structures with PBEsol, and then, with r²SCAN, the best at each charge that the defect held. A relaxation stops, often at its first step in the second functional, once it is predicted to gain under 4 meV more in the first or 8 meV in the second, and that gain is counted. One that runs out of steps may have up to 50 meV left. The size correction (after Kumagai and Oba) uses a static permittivity of 13.5 to 14.1 by axis.", "A DX centre isn't ruled out, since the search has missed that deep state of charge −1 in other such donors. Only the nearest neighbours are listed, so longer bonds may be left out."], "structure": {"cell": {"a": 5.918, "c": 10.937}, "sites": [["Cd", "4a", 0, 0, 0], ["Si", "4b", 0, 0, 0.5], ["As", "8d", 0.2905, 0.25, 0.125]], "relaxed_in": "r²SCAN", "starting_structure": "a calculated one from the Materials Project"}, "values": {"host_band_gap_eV": 1.43, "stable_charges": [1, 0], "further_charges_may_be_stable": true, "transition_levels": [{"charges": "+1/0", "above_valence_band_eV": 1.42, "below_conduction_band_eV": 0.01, "kind": "shallow donor"}], "formation_energy_with_fermi_level_at_valence_band_top_eV": {"+1": -0.38, "0": 1.05, "-1": 3.07}, "formation_energy_with_fermi_level_in_mid_gap_eV": 0.34, "growth_for_these_energies": {"favours_the_defect": "most", "chemical_potentials_from_elements_at_0_K_eV": {"In": -0.53, "Cd": -0.32}, "in_equilibrium_with": ["solid SiAs (structure by analogy)", "solid InAs from the Materials Project"]}}, "ground_state": {"method": "r²SCAN", "program": "our DFT code", "energy_above_hull_meV_per_atom": 0, "magnetic_order": "none"}, "notes_on_the_results": {"notes": ["Aligned by the mean electrostatic potential, HSE06's valence-band top lies 0.20 eV below r²SCAN's, and its conduction-band bottom 0.15 eV above r²SCAN's, whose gap is 1.08 eV with the supercell's settings. Unless it is said below, a deep level stays put while those edges move, so its depth changes by that edge's shift.", "The level (+1/0) is shallow: no deeper state of its electron was found by a search that began in PBEsol, and a hydrogen-like model with a calculated band mass of 0.096 free-electron masses binds it by under 0.01 eV. No negative state was found to be stable in the gap (though the crossing (+1/−1) lies only 0.29 eV inside the conduction band).", "At a charge of +1, it has 4 As at 2.65 Å, where Cd had 4 As at 2.65 Å.", "At a charge of −1 it or the atoms near it can rearrange, but the best such structure that was found misses being stable by 0.59 eV where it comes nearest: it has 3 As at 2.68 Å, 1 Cd at 3.10 Å and 1 Si at 3.17 Å, where Cd had 4 As at 2.65 Å, and lies 1.1 Å off the site.", "With the Fermi level less than 0.38 eV above the valence-band top its energy is below zero, so it would form until it had pushed the Fermi level back.", "The remaining notes are on the crystal's structure and ground state.", "At its size, the gap in r²SCAN is typically 20 to 40% too narrow, by our tests, and can be under half the real one."]}, "run_times": {"this_property": ["Our DFT code, r²SCAN single point (8 atoms, 75 k-points): 4 s on 4 vCPUs (AMD EPYC).", "Our DFT code, HSE06 single point with band energies (8 atoms, 75 k-points, bands at 4 k-points): 55 s on 16 vCPUs (Intel Xeon).", "Our DFT code, r²SCAN single point with band energies (8 atoms, 5×5×5 k-mesh, bands at 4 k-points): 9 s on 4 vCPUs (AMD EPYC).", "Our DFT code, r²SCAN DFPT Γ-point phonons, permittivity and Born charges with their ground state (8 atoms, 147 k-points, 147-point k-mesh for the density and further k-points of its own for the field's response): 3.1 min on 4 vCPUs (Intel Xeon 6975P-C).", "pydefect, finite-size charge corrections, 9 runs: 2 to 3 s each on 4 vCPUs (Intel Xeon), summing to 19 s.", "Its runs, timed or not, include those on the perfect crystal, and any on an element, but not those behind its hull of competing phases."]}}